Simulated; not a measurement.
{"formula": "C28H28MnN6O12", "space_group": "P-1", "property": "effective masses", "method": {"name": "r²SCAN+rVV10 without spin–orbit coupling or phonons, as the bare bands' conductivity masses, averaged over each edge's carriers at 300 K", "program": "The DFT code and BoltzTraP2 26.3.1"}, "notes": ["A carrier's mass is the harmonic mean over directions.", "The distance to the next band is the least at one k-point, among the states within 0.1 eV of the edge.", "A density-of-states mass is that of one band with both spins which would hold as many carriers.", "The moments are held in their order, which a real crystal may have lost at 300 K. Another order, even of nearly the same energy, can halve or double a heavy mass.", "Values are capped at 50 mₑ. A heavier mass is only rough, and the interpolation's noise can make it far too light.", "Coordinates of k are in the reciprocal axes of the conventional cell.", "The remaining notes are on the crystal's structure and ground state.", "Without a U, the gap in r²SCAN+rVV10 of a compound with moments on an open d shell can be several times too narrow.", "r²SCAN+rVV10 can choose the wrong magnetic order, or give one to a crystal that really has none."], "caution": "Some of these results are doubtful; see the notes after them.", "values": {"electron_mass_mₑ": 7.4, "electron_masses_by_direction_mₑ": {"at 19° from the normal to the ab plane": 3.6, "at 17° from a": 8.5, "normal to the ac plane": "over 50"}, "electron_density_of_states_mass_mₑ": 5.5, "effective_density_of_conduction_states_at_300_K_per_cm3": 3.2e+20, "conduction_bottom_at": "zone-boundary point k = (0, 0, 0.5)", "distance_to_the_next_conduction_band_of_its_spin_eV": 0.02, "distance_to_the_conduction_bottom_of_the_other_spin_eV": 0.05, "hole_mass_mₑ": "over 50", "hole_masses_by_direction_mₑ": {"along [101]": "over 50", "at 13° from [1−1−1]": "over 50", "at 10° from [110]": "over 50"}, "hole_density_of_states_mass_mₑ": 13, "effective_density_of_valence_states_at_300_K_per_cm3": 1.2e+21, "valence_top_at": "zone-boundary point k = (0.5, −0.5, 0)", "distance_to_the_next_valence_band_of_its_spin_eV": 0.21, "distance_to_the_valence_top_of_the_other_spin_eV": 1.73}, "structure": {"cell": {"a": 8.406, "b": 8.74, "c": 10.594, "alpha": 95.56, "beta": 100.39, "gamma": 113.05}, "sites": [["N", "2i", 0.0337, 0.2545, 0.5895], ["N", "2i", 0.1385, 0.7367, 0.5879], ["N", "2i", 0.2273, 0.9715, 0.1214], ["H", "2i", 0.0234, 0.4048, 0.8398], ["H", "2i", 0.0443, 0.1512, 0.4021], ["H", "2i", 0.143, 0.2457, 0.6499], ["H", "2i", 0.1921, 0.7479, 0.6879], ["H", "2i", 0.1822, 0.4542, 0.1503], ["H", "2i", 0.2343, 0.238, 0.8927], ["H", "2i", 0.2454, 0.101, 0.3009], ["H", "2i", 0.301, 0.3048, 0.0426], ["H", "2i", 0.3788, 0.5794, 0.5686], ["H", "2i", 0.3781, 0.4473, 0.3476], ["H", "2i", 0.4205, 0.653, 0.8448], ["H", "2i", 0.4408, 0.4825, 0.8154], ["H", "2i", 0.4683, 0.7576, 0.0561], ["H", "2i", 0.4843, 0.0355, 0.419], ["Mn", "1a", 0, 0, 0], ["C", "2i", 0.0128, 0.7858, 0.5401], ["C", "2i", 0.0647, 0.6635, 0.3707], ["C", "2i", 0.0633, 0.591, 0.2477], ["C", "2i", 0.1765, 0.659, 0.4847], ["C", "2i", 0.1787, 0.5136, 0.2437], ["C", "2i", 0.215, 0.8346, 0.9083], ["C", "2i", 0.2915, 0.8801, 0.0538], ["C", "2i", 0.2912, 0.5097, 0.3575], ["C", "2i", 0.2931, 0.5829, 0.4803], ["C", "2i", 0.2977, 0.0252, 0.2493], ["C", "2i", 0.3669, 0.1629, 0.6815], ["C", "2i", 0.4228, 0.8343, 0.1134], ["C", "2i", 0.4316, 0.9873, 0.3156], ["C", "2i", 0.4935, 0.8871, 0.2475], ["O", "2i", 0.0949, 0.8805, 0.8623], ["O", "2i", 0.1911, 0.2484, 0.9719], ["O", "2i", 0.2777, 0.757, 0.8402], ["O", "2i", 0.3105, 0.1156, 0.562], ["O", "2i", 0.3147, 0.2535, 0.7522], ["O", "2i", 0.5069, 0.6052, 0.8385]], "relaxed_in": "r²SCAN+rVV10", "starting_structure": "a measured one from the Crystallography Open Database"}, "ground_state": {"method": "r²SCAN+rVV10", "program": "dft", "energy_above_hull_meV_per_atom": 161, "magnetic_order": "ferromagnetic", "kind_of_order_is_decided_in_this_method": false}, "notes_on_the_results": {"notes": ["Electrons, whose edge lies at the zone-boundary point k = (0, 0, 0.5): 3.58 mₑ at 19° from the normal to the ab plane, 8.49 at 17° from a and 100 normal to the ac plane, with a harmonic mean of 7.37. Their density-of-states mass, that of one band with both spins which would hold as many carriers as all their valleys do, is 5.47 mₑ. At the edge's own wavevector, the next band of its spin lies 0.21 eV higher. Among the states within 0.1 eV of the edge, that vertical distance falls to about 0.02 eV. The other spin's edge lies about 0.05 eV higher.", "Holes, whose edge lies at the zone-boundary point k = (0.5, −0.5, 0): 150 mₑ along [101], 6600 at 13° from [1−1−1] and 21000 at 10° from [110], with a harmonic mean of 440. Their density-of-states mass, that of one band with both spins which would hold as many carriers as all their valleys do, is 12.9 mₑ. At the edge's own wavevector, the next band of its spin lies 0.24 eV lower. Among the states within 0.1 eV of the edge, that vertical distance falls to about 0.21 eV. The other spin's edge lies about 1.73 eV lower.", "The gap of these bands, 1.22 eV, is well under HSE06's, 2.91, so their edges may be other states than the real ones, or have other shapes.", "The remaining notes are on the crystal's structure and ground state.", "Its volume ends 7% smaller than in the measured structure from which it began. The calculation leaves out thermal and zero-point expansion.", "The magnetic order is undecided, since the lowest states are too close to rank with confidence. The spins lie 8.4 Å or more apart and hardly couple, so they would be paramagnetic at all but the lowest temperatures."], "on_the_method": {"known_error": "We have no test on magnets or on crystals of molecules or on bands as narrow as its electrons' and holes', whose masses depend strongly on the functional, and whose real carriers often hop as small polarons."}}, "run_times": {"this_property": ["r²SCAN+rVV10 single point with band energies, 6 runs (75 atoms, 64 k-points, spin-polarised): from 39 s (bands at 21 k-points) to 7.5 min (bands at 320 k-points) on 16 vCPUs, summing to 17 min.", "BoltzTraP2, band interpolation and Boltzmann transport (75 atoms, 6 bands, 334 irreducible k-points): 4 s on 4 vCPUs (Intel Xeon).", "Together these used 4.5 vCPU-hours."]}}